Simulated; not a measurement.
{"formula": "Cs2Rb3KF6", "space_group": "C2/m", "property": "refractive index and optical absorption", "method": {"name": "r²SCAN by independent particles, moved to HSE06's gap, without excitons, local fields, phonons or spin–orbit coupling", "program": "dft", "known_error": "In our tests on 54 crystals with direct gaps over 1.2 eV, it missed the refractive index measured below the gap by 3% on average, while Abbe numbers were about a quarter too high, and absorption near the edge was often only half the measured."}, "notes": ["The onsets rest on HSE06's gap, which is too narrow in such halides, and leave out excitons, which lower a real edge and so take back part of that error. In our tests on five, that gap lay from 1.5 eV under the measured edge of absorption to 0.3 above it.", "The remaining notes are on the crystal's structure and ground state.", "The gap of a halide in r²SCAN is typically 25 to 35% too narrow, by our tests."], "values": {"refractive_index_at_long_wavelengths": 1.46, "electronic_permittivity": 2.14, "refractive_index_at_589_nm": 1.47, "birefringence_at_long_wavelengths": 0.001, "birefringence_at_589_nm": 0.001, "abbe_number": 85, "onset_of_direct_absorption_at_1_per_μm_eV": 7.71, "onset_above_band_gap_eV": 0.27, "onset_of_direct_absorption_at_10_per_μm_eV": 8.57, "direct_absorption_at_589_nm_per_μm": 0, "efficiency_of_an_ideal_solar_cell_0.5_μm_thick_by_direct_absorption_percent": 0.0}, "structure": {"cell": {"a": 17.628, "b": 4.041, "c": 8.115, "beta": 103.15}, "sites": [["Cs", "4i", 0.3344, 0, 0.1704], ["Rb", "2a", 0, 0, 0], ["Rb", "4i", 0.3348, 0, 0.6631], ["K", "2c", 0, 0, 0.5], ["F", "4i", 0.1602, 0, 0.5682], ["F", "4i", 0.1609, 0, 0.095], ["F", "4i", 0.4966, 0, 0.7363]], "relaxed_in": "r²SCAN", "starting_structure": "a calculated one from the Alexandria database"}, "ground_state": {"method": "r²SCAN", "program": "dft", "energy_above_hull_meV_per_atom": 16, "magnetic_order": "none"}, "notes_on_the_results": {"notes": ["Every transition is moved up by 1.24 eV, which makes the least direct gap 7.61 eV, as in HSE06. The band gap in HSE06 is 7.44 eV, and without phonons nothing is absorbed between the two.", "The transition across r²SCAN's least direct gap, at Γ, is forbidden or nearly so: its Kane energy 2|p|²/m is under 0.01 eV. The first transition at that point whose mean Kane energy is 1 eV or more lies 0.10 eV higher.", "The polarisations' onsets lie close together: their spread, from where one reaches 1 per μm to where all do, is 0.06 eV.", "Up to 15 eV, the mean ε₂, smoothed by 0.1 eV, has peaks of 1.6 at 10.9 eV, 1.5 at 12.4 eV and 2.5 at 14.5 eV."]}, "run_times": {"this_property": ["HSE06 single point with band energies (12 atoms, 25 k-points, bands at 6 k-points): 9 s on 16 vCPUs (AMD EPYC).", "r²SCAN single point with independent-particle optics (12 atoms, 80 k-points, 105 bands, k·p interpolation between the k-points): 31 s on 4 vCPUs (AMD EPYC).", "r²SCAN single point with independent-particle optics (12 atoms, 80 k-points, 1 k-point for the optics, 34 empty bands): 12 s on 4 vCPUs (AMD EPYC).", "Together these used 5.3 vCPU-minutes."]}}